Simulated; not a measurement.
{"formula": "Rb2CeYS4", "space_group": "P2/m", "property": "Bader charges", "method": {"name": "r²SCAN+rVV10, with Bader's analysis of the density", "program": "our DFT code", "known_error": "In our tests on over 100 crystals, our DFT code's and VASP's mean charges of an element differed by 0.01 e in the median, and by about 0.3 e at most, in perchlorates, where our DFT code's match a calculation with all the electrons."}, "notes": ["A Bader charge is not an oxidation state: in a salt it's usually smaller, and in an alloy it also counts how the atoms share the space.", "Our own script averages the atoms' charges, and gives any maximum of the density on a bond between two like atoms of a non-metal or metalloid to those atoms.", "The remaining notes are on the crystal's structure and ground state.", "r²SCAN leaves the 4f electron of trivalent Ce at the Fermi level, which can make an insulator a metal. A partly filled 4f shell has several states in r²SCAN, and a calculation can end in one that is up to 0.1 eV per atom above the lowest.", "Beside the open 4f shell of trivalent Ce, Eu or Yb, the gap in r²SCAN+rVV10 usually opens at the 4f levels, and was 4 to 8 times too narrow in our tests on five oxides.", "r²SCAN+rVV10 can choose the wrong magnetic order, or give one to a crystal that really has none."], "caution": "The crystal's structure or ground state is in some doubt; see the notes after the results.", "structure": {"cell": {"a": 7.183, "b": 4.143, "c": 7.973, "beta": 107.42}, "sites": [["Rb", "1a", 0, 0, 0], ["Rb", "1e", 0.5, 0.5, 0], ["Ce", "1f", 0, 0.5, 0.5], ["Y", "1g", 0.5, 0, 0.5], ["S", "2m", 0.2418, 0, 0.698], ["S", "2n", 0.2767, 0.5, 0.3051]], "relaxed_in": "r²SCAN+rVV10", "starting_structure": "a calculated one from the Alexandria database"}, "values": {"mean_charges_e": {"Rb": 0.8, "Ce": 1.88, "Y": 2.05, "S": -1.38}, "mean_basin_volumes_Å3": {"Rb": 27.7, "Ce": 20.4, "Y": 14.9, "S": 33.9}}, "ground_state": {"method": "r²SCAN+rVV10", "program": "our DFT code", "energy_above_hull_meV_per_atom": 7, "magnetic_order": "ferromagnetic", "kind_of_order_is_decided_in_this_method": false}, "notes_on_the_results": {"notes": ["The remaining notes are on the crystal's structure and ground state.", "The magnetic order is undecided, since the lowest states are too close to rank with confidence.", "The gap depends on the order: in r²SCAN+rVV10 and on the same k-points, another state, with opposed spins and no net moment, has a gap that is 0.08 eV wider."]}, "run_times": {"this_property": ["Our DFT code, r²SCAN+rVV10 single point with Bader charges (8 atoms, 210 k-points, spin-polarised): 56 s on 16 vCPUs (Intel Xeon)."]}}